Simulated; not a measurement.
{"formula": "BaSnB12", "space_group": "Fm-3m", "property": "Bader charges", "method": {"name": "r²SCAN, with Bader's analysis of the density", "program": "our DFT code", "known_error": "In our tests on over 100 crystals, our DFT code's and VASP's mean charges of an element differed by 0.01 e in the median, and by about 0.3 e at most, in perchlorates, where our DFT code's match a calculation with all the electrons."}, "notes": ["A Bader charge is not an oxidation state: in a salt it's usually smaller, and in an alloy it also counts how the atoms share the space.", "Our own script averages the atoms' charges, and gives any maximum of the density on a bond between two like atoms of a non-metal or metalloid to those atoms.", "The values leave out spin–orbit coupling."], "structure": {"cell": {"a": 8.462}, "sites": [["Ba", "4a", 0, 0, 0], ["Sn", "4b", 0.5, 0.5, 0.5], ["B", "48g", 0.1021, 0.25, 0.25]], "relaxed_in": "r²SCAN", "starting_structure": "a calculated one from the Alexandria database"}, "values": {"mean_charges_e": {"Ba": 1.44, "Sn": 1.22, "B": -0.22}, "mean_basin_volumes_Å3": {"Ba": 21.5, "Sn": 20.3, "B": 9.1}}, "ground_state": {"method": "r²SCAN", "program": "our DFT code", "energy_above_hull_meV_per_atom": 103, "magnetic_order": "none"}, "notes_on_the_results": {"notes": ["The remaining notes are on the crystal's structure and ground state.", "At its size, the gap in r²SCAN is typically 20 to 40% too narrow, by our tests, and can be under half the real one."]}, "run_times": {"this_property": ["Our DFT code, r²SCAN single point with Bader charges (14 atoms, 7×7×7 k-mesh): 16 s on 4 vCPUs (AMD EPYC)."]}}